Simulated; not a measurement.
{"material": "amorphous SiO₂/largely crystalline HfO₂ with an oxide layer of 75% Tl and 25% Al", "family": "dipole layers between amorphous silica and largely crystalline hafnia", "design": {"dopant": "Al", "codopant": "Tl", "share": 75}, "added_cations_1e14_per_cm2": {"Al": 1.81, "Tl": 5.44}, "method": "Learned potentials made this structure. NEP89 quenched the two films, and PET-MAD relaxed them, and then, with every mass set to 25 u, melted the middle of the stack at 5000 K, held it at 3200 K for 4.5 ps, cooled it to 1400 K in 9 ps and then to 100 K, and relaxed it. r²SCAN at 500 eV (PAW, Γ point, dipole correction) then relaxed it for up to 12 steps, towards 0.12 eV/Å. Atoms tagged 0 stayed where the potentials put them, and those tagged 2 moved as one body. The undoped stacks' and crystalline oxides' values were calculated beforehand in the DFT code, with the same PAW files. A threshold shift is the vacuum step of a blank, which is the same stack with a layer of HfO₂, less this stack's.", "check_against_measurements": "This method missed its check: for six elements, differences between mean shifts were 0.32 V off, where 0.25 was allowed and predicting no change gives 0.44. That supports a large change's direction, and not its size. The other quantities are unchecked. Measured with Al alone, in other stacks: +40 mV for each 10¹⁴/cm² (Suarez-Segovia et al., IEEE Electron Device Letters), and +0.12 V for 0.56 nm of its oxide (Zheng et al., IEEE Transactions on Electron Devices, 2022). No measured shift was compared for Tl.", "limits": "There is no silicon channel, gate metal or fixed charge, and the layer was put at the interface by hand. The potentials have no explicit long-range electrostatics. PET-MAD's energies favour large dipoles more than r²SCAN's do, so it probably exaggerates differences between layers. The slab's free faces can set its gap. The melt's height is fixed by an assumed volume for each oxide, which the added thickness mostly repeats.", "note": "This is one small glass. Its step scatters from glass to glass by 0.6 to 1.2 V, depending on the layer, so only the mean of many is a prediction. A state's shares are as the DFT code divides it among the atoms, and another division would give other shares.", "zero_of_the_shifts": "The blank only adds HfO₂ to HfO₂, which should shift nothing, yet its vacuum step lies 0.26 ± 0.05 V from that of the stack with no layer, for an unknown cause. So the zero of these shifts is unsure by about that much, and those from the blank were mostly more negative than the measured ones.", "threshold_shift_of_all_cells_V": {"mean": -1.077, "standard_error": 0.091, "cells": 123, "mean_from_the_stack_with_no_layer": -0.815}, "r2SCAN": {"vacuum_step_hafnia_less_silica_eV": -0.033, "slab_gap_eV": 3.024, "highest_filled_state_shares": {"O": 0.56, "Si": 0.03, "Hf": 0.0, "Al": 0.01, "Tl": 0.4}, "lowest_empty_state_shares": {"O": 0.33, "Si": 0.03, "Hf": 0.0, "Al": 0.0, "Tl": 0.64}, "threshold_shift_V": -2.353, "largest_force_left_eV_per_angstrom": 0.101, "dopants": {"Al": {"effective_coordination_number": 3.88, "oxygen_bond_angstrom": 1.784, "share_of_its_oxygens_on_Si": 0.29, "share_of_its_oxygens_on_Hf": 0.57}, "Tl": {"effective_coordination_number": 3.91, "oxygen_bond_angstrom": 2.651, "share_of_its_oxygens_on_Si": 0.73, "share_of_its_oxygens_on_Hf": 0.41}}, "Si_O_Si_bridges": 43, "oxygens_on_one_Si": 10, "O_O_bonds": 0}, "structure_from_the_learned_potentials": {"cell_angstrom": [10.5, 10.5, 29.0], "elements": "O Si Si Si O O O Si O O O Si Si O Si O Si Si Si O Si O O Si O O O Si Si O O O O O Si O O Si O O Si O O O O Si O O Si O O O O Si O Si O O O Si Si O O Si O O O O O O O O Hf O O Hf O O O O Hf O O Hf Hf O Hf O O O Hf O Hf O O O O O Hf O Hf O O O Hf O O Hf O O Hf Hf O O Hf O O O O Hf Hf O O O O Hf O Hf O O Hf O O O Hf O O O Hf O Hf O O Hf Al Tl Tl O O Tl Tl O Tl Al O Tl O O", "tags": "11100011111001000110111001011001110001011000001100101011000001110010000121212211121221122211111221212111221211112122221122111122221211222222112111111111111111", "positions_angstrom": [[5.88, 4.238, 11.209], [4.341, 3.804, 11.462], [6.34, 7.464, 9.208], [1.159, 3.825, 6.038], [6.919, 7.622, 6.054], [6.469, 1.469, 6.275], [10.036, 4.258, 10.029], [8.838, 3.64, 10.984], [10.07, 0.222, 13.188], [8.06, 0.451, 11.268], [3.412, 7.559, 11.625], [8.874, 3.632, 6.364], [10.361, 4.846, 8.539], [0.712, 3.766, 14.11], [3.841, 4.795, 5.842], [1.033, 4.197, 7.625], [7.846, 0.888, 6.953], [7.307, 1.197, 9.999], [4.713, 10.026, 9.973], [4.77, 3.497, 5.443], [6.688, 5.548, 11.569], [10.48, 0.699, 10.545], [1.753, 9.125, 12.976], [8.081, 8.376, 6.938], [1.217, 0.791, 8.275], [8.196, 4.912, 11.84], [1.856, 8.238, 7.456], [4.261, 3.572, 16.279], [0.798, 10.299, 9.507], [8.982, 2.022, 6.657], [10.392, 9.069, 8.907], [3.571, 5.035, 12.222], [5.511, 8.615, 9.947], [1.857, 1.667, 20.083], [2.26, 1.358, 7.172], [3.602, 4.779, 7.441], [3.718, 9.927, 8.665], [9.54, 0.941, 11.863], [2.317, 4.683, 5.25], [7.767, 2.767, 10.101], [1.208, 3.594, 15.624], [7.567, 8.204, 8.497], [1.594, 2.268, 6.023], [10.159, 4.002, 5.412], [4.715, 6.122, 5.52], [6.066, 3.047, 6.326], [4.252, 2.48, 12.297], [5.724, 0.803, 10.027], [0.318, 7.854, 7.931], [0.245, 6.421, 8.705], [1.764, 9.319, 10.374], [8.157, 9.908, 6.396], [0.32, 2.511, 16.473], [4.162, 3.597, 8.383], [9.44, 2.569, 12.04], [4.073, 6.503, 12.695], [7.372, 3.883, 5.802], [3.384, 2.216, 7.984], [7.768, 0.681, 8.538], [3.17, 9.232, 7.289], [5.41, 7.195, 6.53], [3.791, 3.825, 9.917], [7.011, 6.502, 10.301], [2.685, 9.017, 11.697], [5.585, 6.609, 8.045], [2.811, 0.039, 6.396], [3.899, 10.086, 11.383], [9.612, 7.793, 6.81], [8.996, 4.578, 7.686], [4.389, 8.449, 6.598], [5.712, 3.369, 7.898], [5.37, 2.425, 15.974], [4.274, 0.099, 23.322], [4.476, 8.695, 19.465], [5.746, 0.1, 21.937], [3.174, 10.472, 19.605], [2.981, 8.857, 23.694], [8.266, 7.099, 21.742], [9.528, 5.107, 19.086], [7.126, 8.916, 20.055], [0.593, 1.849, 18.407], [8.269, 3.6, 21.744], [9.597, 8.939, 19.494], [4.274, 3.6, 23.324], [6.858, 5.353, 22.228], [7.011, 0.144, 18.012], [0.855, 5.516, 18.258], [5.741, 7.101, 21.935], [0.175, 1.85, 23.745], [0.174, 8.851, 23.747], [8.45, 0.137, 19.558], [1.761, 5.539, 20.129], [8.132, 3.689, 19.627], [7.021, 1.824, 20.058], [1.985, 8.835, 20.043], [3.02, 0.101, 21.736], [5.422, 8.849, 23.75], [2.717, 6.429, 17.919], [9.526, 3.6, 23.325], [7.354, 7.362, 17.991], [1.607, 5.354, 22.223], [1.644, 3.61, 18.439], [1.839, 0.209, 17.944], [4.6, 5.13, 16.008], [1.611, 1.852, 22.221], [0.49, 7.103, 21.932], [10.291, 7.199, 17.877], [6.861, 1.85, 22.23], [4.265, 3.368, 17.901], [9.747, 0.302, 17.868], [5.747, 1.852, 18.184], [8.57, 7.111, 19.498], [5.746, 3.601, 21.938], [7.254, 5.44, 20.157], [1.61, 8.852, 22.22], [0.495, 0.102, 21.931], [0.172, 5.352, 23.747], [5.419, 5.351, 23.75], [2.358, 8.605, 16.594], [3.286, 3.578, 19.669], [9.524, 7.101, 23.324], [8.272, 0.094, 21.744], [4.355, 5.262, 19.896], [5.147, 8.001, 16.591], [1.01, 5.11, 16.254], [6.015, 8.872, 18.193], [3.018, 3.602, 21.74], [9.528, 0.098, 23.324], [8.232, 5.353, 23.698], [8.235, 1.852, 23.699], [0.373, 9.083, 17.562], [2.978, 5.356, 23.694], [7.137, 3.326, 17.948], [9.54, 2.092, 19.616], [6.859, 8.851, 22.228], [3.014, 7.11, 21.738], [0.493, 3.603, 21.932], [2.982, 1.853, 23.693], [4.271, 7.102, 23.323], [5.422, 1.85, 23.75], [3.384, 6.948, 19.756], [4.386, 1.737, 19.734], [8.232, 8.85, 23.7], [3.606, 6.973, 16.143], [2.952, 10.284, 16.533], [9.615, 7.841, 11.28], [8.72, 1.139, 15.646], [5.766, 6.429, 12.594], [10.475, 9.403, 15.629], [7.198, 5.363, 16.307], [5.105, 0.884, 13.963], [4.377, 0.105, 17.6], [0.068, 6.054, 14.175], [0.947, 10.019, 14.281], [3.549, 6.925, 14.136], [1.844, 2.215, 12.628], [2.801, 3.198, 15.668], [2.342, 0.37, 15.006]]}, "structure_after_r2SCAN": {"cell_angstrom": [10.5, 10.5, 29.0], "elements": "O Si Si Si O O O Si O O O Si Si O Si O Si Si Si O Si O O Si O O O Si Si O O O O O Si O O Si O O Si O O O O Si O O Si O O O O Si O Si O O O Si Si O O Si O O O O O O O O Hf O O Hf O O O O Hf O O Hf Hf O Hf O O O Hf O Hf O O O O O Hf O Hf O O O Hf O O Hf O O Hf Hf O O Hf O O O O Hf Hf O O O O Hf O Hf O O Hf O O O Hf O O O Hf O Hf O O Hf Al Tl Tl O O Tl Tl O Tl Al O Tl O O", "tags": "11100011111001000110111001011001110001011000001100101011000001110010000121212211121221122211111221212111221211112122221122111122221211222222112111111111111111", "positions_angstrom": [[5.897, 4.212, 11.304], [4.34, 3.829, 11.471], [6.345, 7.462, 9.202], [1.159, 3.825, 6.038], [6.919, 7.622, 6.054], [6.469, 1.469, 6.275], [10.046, 4.232, 10.017], [8.834, 3.657, 10.973], [10.072, 0.157, 13.062], [7.992, 0.491, 11.277], [3.378, 7.564, 11.436], [8.874, 3.632, 6.364], [10.361, 4.846, 8.539], [0.924, 3.821, 13.789], [3.841, 4.795, 5.842], [1.033, 4.197, 7.625], [7.846, 0.888, 6.953], [7.282, 1.228, 9.981], [4.722, 10.03, 9.964], [4.77, 3.497, 5.443], [6.698, 5.553, 11.555], [10.344, 0.746, 10.436], [1.76, 9.082, 12.928], [8.081, 8.376, 6.938], [1.217, 0.791, 8.275], [8.209, 4.936, 11.826], [1.856, 8.238, 7.456], [4.385, 3.798, 15.983], [0.742, 10.328, 9.488], [8.982, 2.022, 6.657], [10.392, 9.069, 8.907], [3.568, 5.084, 12.169], [5.547, 8.633, 9.946], [1.952, 1.935, 19.779], [2.26, 1.358, 7.172], [3.602, 4.779, 7.441], [3.718, 9.927, 8.665], [9.497, 0.971, 11.812], [2.317, 4.683, 5.25], [7.757, 2.794, 10.081], [1.317, 3.741, 15.346], [7.567, 8.204, 8.497], [1.594, 2.268, 6.023], [10.159, 4.002, 5.412], [4.715, 6.122, 5.52], [6.066, 3.047, 6.326], [4.214, 2.506, 12.299], [5.697, 0.837, 9.988], [0.318, 7.854, 7.931], [0.245, 6.421, 8.705], [1.743, 9.439, 10.378], [8.157, 9.908, 6.396], [0.401, 2.683, 16.185], [4.162, 3.597, 8.383], [9.404, 2.584, 12.046], [4.07, 6.574, 12.551], [7.372, 3.883, 5.802], [3.384, 2.216, 7.984], [7.768, 0.681, 8.538], [3.17, 9.232, 7.289], [5.41, 7.195, 6.53], [3.833, 3.846, 9.915], [6.988, 6.44, 10.243], [2.681, 9.03, 11.64], [5.585, 6.609, 8.045], [2.811, 0.039, 6.396], [3.924, 10.079, 11.38], [9.612, 7.793, 6.81], [8.996, 4.578, 7.686], [4.389, 8.449, 6.598], [5.712, 3.369, 7.898], [5.466, 2.624, 15.665], [4.329, 0.354, 22.986], [4.532, 8.917, 19.135], [5.802, 0.355, 21.601], [3.305, 10.729, 19.278], [3.037, 9.111, 23.358], [8.322, 7.353, 21.407], [9.627, 5.278, 18.732], [7.16, 9.212, 19.736], [0.687, 2.104, 18.141], [8.325, 3.854, 21.408], [9.658, 9.147, 19.288], [4.329, 3.854, 22.989], [6.913, 5.607, 21.893], [7.153, 0.377, 17.667], [0.944, 5.712, 17.91], [5.796, 7.355, 21.599], [0.23, 2.104, 23.409], [0.23, 9.105, 23.412], [8.526, 0.374, 19.28], [1.834, 5.788, 19.788], [8.217, 3.918, 19.292], [7.086, 2.063, 19.717], [1.969, 9.128, 19.562], [3.076, 0.355, 21.401], [5.477, 9.103, 23.414], [2.836, 6.582, 17.591], [9.581, 3.854, 22.99], [7.485, 7.624, 17.695], [1.663, 5.609, 21.887], [1.779, 3.834, 18.1], [2.005, 0.539, 17.636], [4.728, 5.34, 15.652], [1.666, 2.106, 21.886], [0.545, 7.358, 21.596], [10.413, 7.415, 17.706], [6.916, 2.104, 21.894], [4.438, 3.652, 17.609], [9.914, 0.5, 17.71], [5.875, 2.085, 17.852], [8.685, 7.286, 19.186], [5.801, 3.855, 21.602], [7.349, 5.682, 19.813], [1.666, 9.107, 21.885], [0.55, 0.356, 21.596], [0.228, 5.606, 23.412], [5.475, 5.606, 23.415], [2.565, 8.836, 16.399], [3.392, 3.808, 19.346], [9.579, 7.355, 22.989], [8.327, 0.348, 21.409], [4.457, 5.506, 19.61], [5.342, 8.202, 16.259], [1.028, 5.275, 15.895], [6.125, 9.121, 17.892], [3.074, 3.857, 21.405], [9.584, 0.352, 22.988], [8.288, 5.607, 23.363], [8.29, 2.107, 23.364], [0.567, 9.297, 17.582], [3.034, 5.611, 23.358], [7.272, 3.539, 17.586], [9.618, 2.351, 19.333], [6.915, 9.105, 21.892], [3.07, 7.364, 21.403], [0.549, 3.857, 21.597], [3.038, 2.108, 23.358], [4.326, 7.356, 22.987], [5.478, 2.104, 23.415], [3.476, 7.15, 19.432], [4.477, 1.975, 19.399], [8.288, 9.104, 23.365], [3.759, 7.216, 15.903], [3.062, 10.524, 16.259], [9.459, 8.218, 11.619], [8.83, 1.195, 15.488], [5.756, 6.504, 12.504], [10.613, 9.558, 15.597], [7.329, 5.629, 15.99], [5.313, 0.964, 13.814], [4.528, 0.33, 17.28], [0.475, 6.067, 13.614], [1.014, 10.063, 14.2], [3.491, 7.087, 13.933], [1.9, 2.079, 12.445], [2.908, 3.385, 15.458], [2.416, 0.536, 14.717]]}, "run_times": ["melt and quench of 2 cells with the learned potential PET-MAD, 64 runs (158 atoms): 2,006 to 5,754 s each on 4 vCPUs (AMD EPYC, Intel Xeon).", "r²SCAN relaxation, 123 runs (158 atoms): 98 to 1,261 s each on 16 vCPUs (AMD EPYC, Intel Xeon).", "HSE06 single point, 4 runs (158 atoms): 378 to 661 s each on 16 vCPUs (AMD EPYC, Intel Xeon)."]}